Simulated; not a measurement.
{"property": "hyperfine couplings of a paramagnetic defect, as ESR and ENDOR would see them", "host": "germanium", "formula": "Ge", "defect": "Co on a site of Ge", "symbol": "Co_Ge", "charge": 0, "spin_S": "1/2", "method": "Every coupling is calculated by DFT, and not measured, in the plane-wave PAW program VASP 6.6.1 (a patched build), with the tensors as in Szász, Hornos, Marsman and Gali (Phys. Rev. B 88, 075202). Each is under its method's name: the screened hybrid HSE06; DD-PBE0, an unscreened hybrid with a share of 1/ε∞ = 0.065 of exact exchange (with ε∞ from HSE06 in our DFT code); the meta-GGA r²SCAN; or the GGA PBEsol. With less exact exchange a trapped carrier tends to spread further. The cell has 216 sites, on the measured lattice (at 298 K, doi:10.1107/S0021889875010965), with one mean-value k-point, a cutoff of 400 eV and the PAW files Co_pv and Ge_GW. The starting structure and the spin came from an earlier search over sites, shapes and spins, in r²SCAN and HSE06 in our DFT code. HSE06 relaxed it at that spin, aiming at forces under 0.05 eV/Å. Each method was then made self-consistent at that one structure and spin, from HSE06's orbitals. To show the one k-point's error, which is probably smaller in the hybrids, PBEsol was also run on a 2×2×2 Monkhorst–Pack mesh. The contact term includes VASP's perturbative term for the core's polarisation at Co, which VASP finds with a GGA's potential in every method. It leaves out the frozen core's polarisation at Ge. No quadrupole coupling is given for Ge, as the field gradient there depends too much on the PAW file or on spin–orbit coupling. The calculation is scalar-relativistic, with no spin–orbit coupling, and so has no g shift and no orbital term. It has no vibrations either. Nuclear spins, moments and abundances are from EasySpin's table, after Stone (IAEA INDC(NDS)-0658 and 0650).", "lab_check": "For transition-metal guests' own nuclei, the method missed its check against 28 measured couplings: HSE06's median error in a coupling's size was 39%, with 8 within 30%. DD-PBE0's was 39%, r²SCAN's 51% and PBEsol's 48%. Even the 16 d³ and d⁵ ions of V to Fe, which have little orbital moment, were all too small in size in HSE06, by 30 to 57%. The 5 d⁷ and d⁸ ions of Co, Ni and Cu, whose orbital term is left out, were all too large, by 15 to 216%. For nuclei other than transition-metal guests' own, the method passed its check against 73 measured couplings of 45 centres: HSE06's median error in a coupling's size was 7%, with 65 within 30%. DD-PBE0's was 7%, r²SCAN's 10% and PBEsol's 19%. HSE06's median error in 16 measured quadrupole couplings' sizes was 8%, and 58 of 71 centres had the point group of their source's model. Signs weren't checked, and many of the measured values were read from abstracts or from others' tables. Another 8 measured centres have no finished calculation.", "known_error": "In tests in HSE06 on a few centres, the largest coupling of the atom with the most spin changed by up to 7% in a cell twice as large (5 centres, in SiC, AlN, Si₃N₄ and HfO₂), by up to 3% with a higher cutoff and finer grids (9 centres), and by under 1% when relaxed further (10). In the first two of those tests, weaker couplings changed by up to 11% and 6%. All of those were at the Γ point. For five more centres in smaller cells of InGaZnO₄, In₂O₃ and ZnO, three of them at a mean-value point, the higher cutoff and finer grids changed none by over 4%. In narrower gaps the spin reaches further, and the errors are larger: for Se⁺ in Si, in PBEsol, 512 sites on a mesh changed the nearest Si's coupling by about 20%, and a weaker one by over a factor of two. Each PAW file was tested on a few small radicals or free ions, against all-electron X2C in PySCF in the same functional, with the coupling's operator by our own code. Each isotope below has VASP's error in a for the worst test with s-like spin, and for the worst with pure p or d spin, whose a comes from polarisation alone, where there was such a test. Those errors are percentages of the all-electron HSE06 value, and a positive one lies on the side away from zero. With p or d spin, much of r²SCAN's and PBEsol's difference from HSE06 in a is this error in the core's treatment, so b and the atoms' spins compare the functionals more fairly. The field gradients weren't tested in that way. Quadrupole couplings of B, Zn, Ga, Ge and In may be somewhat off. Searching 47 defects again, with three times the random moves, found a state that was over 0.1 eV lower at 5 of their 154 stable charges (3%), all in oxides.", "definitions": "Couplings are for H = S·A·I, with the state's whole spin S, and include the sign of the isotope's magnetic moment. The isotropic part a is the contact term. The axial part b is half of the dipolar principal value of largest size, so an axial tensor has a + 2b along its axis and a − b across it. At g = 2, 28.0 MHz splits a line by 1 mT. Vzz is the electric field gradient's principal value of largest size, and η is |Vxx − Vyy|/|Vzz|. In the methods other than HSE06, b and Vzz are from the principal values whose axes lie nearest to HSE06's. An atom's spin is the net spin, in electrons, of all the space that is nearer to it than to any other atom, so a vacancy's is shared among its neighbours. The parts by angular momentum are those within its PAW sphere, which misses much of a diffuse orbital and can take in some of a neighbour's. Places are in Å from the defect's middle. They and the axes are in the Cartesian frame of the primitive cell below. A small v is a vacancy.", "notes": ["In PBEsol most of the spin has spread or moved to other atoms than HSE06's, as when the level falls in a band, so the values there aren't of the same state.", "In HSE06 the opposed spins add to -0.69, with up to -0.12 on one atom. If that is a further unpaired electron, and not just polarisation, one determinant isn't a pure spin state, and these couplings lack the projection on to one, which can change them by a third or more.", "Spin lies in the d shell of Co. Except in high-spin d⁵ and octahedral d³, the missing orbital term can change its couplings by up to a factor of three, or even their sign."], "structure_in_HSE06": {"in_words": "One Co lies on a 4-fold site of Ge, with 4 Ge at 2.35 to 2.38 Å.", "atoms_as_element_x_y_z_spin": ["Co 0.00 0.00 0.00 2.16", "Ge -1.36 -1.36 1.36 0.01", "Ge 1.39 -1.34 -1.40 -0.12", "Ge 1.39 1.39 1.34 -0.12", "Ge -1.34 1.39 -1.40 -0.12"]}, "spin_on_all_atoms_by_element": {"HSE06": {"Co": 2.16, "Ge": -1.16}, "DD-PBE0": {"Co": 1.42, "Ge": -0.42}, "r²SCAN": {"Co": 1.67, "Ge": -0.67}, "PBEsol": {"Co": 0.92, "Ge": 0.08}, "PBEsol on the mesh": {"Co": 1.0, "Ge": 0.0}}, "isotopes": {"⁵⁹Co": {"I": "7/2", "γ/2π_MHz/T": 10.077, "Q_barn": 0.42, "natural_abundance_percent": 100.0, "tests_on_radicals": {"with pure d spin": {"all_electron_a_in_HSE06_MHz": -307, "VASP's_error_percent": {"HSE06": 6, "r²SCAN": 34, "PBEsol": 7}}}}, "⁷³Ge": {"I": "9/2", "γ/2π_MHz/T": -1.49, "Q_barn": -0.19, "natural_abundance_percent": 7.73, "tests_on_radicals": {"with s-like spin": {"all_electron_a_in_HSE06_MHz": -209, "VASP's_error_percent": {"HSE06": 1, "r²SCAN": -2, "PBEsol": 1}}, "with pure p spin": {"all_electron_a_in_HSE06_MHz": -60.2, "VASP's_error_percent": {"HSE06": -3, "r²SCAN": -14, "PBEsol": 0}}, "VASP's_error_in_b_in_HSE06_percent": 1}}}, "about_the_shells": "No symmetry was imposed on the runs. The approximate point group has those of the crystal's operations that keep the nearby atoms within 0.07 Å (0.2 Å in a flexible network, if its bonds match), and the main spins and their couplings within 15%, in HSE06 or on a mesh if one was run. Spins and tensors are averaged over it, since the supercell and its k-point often have less symmetry than the defect. Where they split like nuclei by more than that, the group found is too low. A shell is the nuclei of one element that lie about as far from the defect's middle and whose principal values match within about 5% of the largest, by symmetry or by chance. Its values are their mean, and its place, neighbours and axis are those of one of them. Only the defect's own atoms, those with the most spin and the most strongly coupled are given, and none that lies nearly as close to the defect's image in the next cell. The values are for one frozen structure, whose spin can be gathered on fewer atoms than ESR finds. A real centre that hops or tunnels between like distortions shows their average, and one on another of the host's sites may differ.", "approximate_point_group": "C3v", "shells": [{"nucleus": "⁵⁹Co", "count": 1, "role": "the defect's own and the one with the most spin in HSE06", "place_Å": "0.00 0.00 0.00", "neighbours": "4 Ge at 2.35 to 2.38 Å", "spin_on_each_atom": {"HSE06": 2.16, "DD-PBE0": 1.42, "r²SCAN": 1.671, "PBEsol": 0.92, "PBEsol on the mesh": 0.999}, "spin_in_its_sphere_in_HSE06": {"s": 0.017, "p": 0.011, "d": 2.039}, "isotropic_a_MHz": {"HSE06": -127, "DD-PBE0": -78.7, "r²SCAN": -50.6, "PBEsol": -45.8, "PBEsol on the mesh": -51.5}, "core's_part_of_a_in_HSE06_MHz": -529, "axial_b_MHz": {"HSE06": 44.2, "DD-PBE0": 63.5, "r²SCAN": 49.2, "PBEsol": 76.4, "PBEsol on the mesh": 12.0}, "principal_values_in_HSE06_MHz": [-172, -172, -39.1], "axis_of_b_in_HSE06": "0.58 0.58 -0.58", "quadrupole_coupling_eQVzz/h_MHz": {"HSE06": -30.7, "DD-PBE0": -27.3, "r²SCAN": -33.7, "PBEsol": -25.1, "PBEsol on the mesh": -2.16}, "η_in_HSE06": 0.0}, {"nucleus": "⁷³Ge", "count": 1, "place_Å": "-1.36 -1.36 1.36", "from_the_nearest_atom_with_the_most_spin_Å": 2.35, "neighbours": "1 Co at 2.35 Å and 3 Ge at 2.45 Å", "spin_on_each_atom": {"HSE06": 0.008, "DD-PBE0": 0.04, "r²SCAN": 0.033, "PBEsol": 0.061, "PBEsol on the mesh": 0.014}, "spin_in_its_sphere_in_HSE06": {"s": 0.007, "p": -0.018}, "isotropic_a_MHz": {"HSE06": -33.6, "DD-PBE0": -46.7, "r²SCAN": -42.7, "PBEsol": -51.9, "PBEsol on the mesh": -17.9}, "axial_b_MHz": {"HSE06": 0.33, "DD-PBE0": -1.09, "r²SCAN": -0.73, "PBEsol": -2.09, "PBEsol on the mesh": -0.02}, "principal_values_in_HSE06_MHz": [-33.9, -33.9, -32.9], "axis_of_b_in_HSE06": "0.58 0.58 -0.58"}, {"nucleus": "⁷³Ge", "count": 3, "place_Å": "-1.34 1.39 -1.40", "from_the_nearest_atom_with_the_most_spin_Å": 2.38, "neighbours": "1 Co at 2.38 Å and 3 Ge at 2.44 to 2.47 Å", "spin_on_each_atom": {"HSE06": -0.12, "DD-PBE0": -0.047, "r²SCAN": -0.069, "PBEsol": -0.009, "PBEsol on the mesh": 0.003}, "spin_in_its_sphere_in_HSE06": {"s": -0.005, "p": -0.091, "d": 0.001}, "isotropic_a_MHz": {"HSE06": 7.43, "DD-PBE0": 0.76, "r²SCAN": 2.22, "PBEsol": 0.35, "PBEsol on the mesh": -12.1}, "axial_b_MHz": {"HSE06": 8.09, "DD-PBE0": 3.33, "r²SCAN": 4.76, "PBEsol": 0.98, "PBEsol on the mesh": 0.46}, "principal_values_in_HSE06_MHz": [23.6, -0.94, -0.36], "axis_of_b_in_HSE06": "0.63 -0.55 0.55"}, {"nucleus": "⁷³Ge", "count": 3, "place_Å": "0.00 2.84 -2.83", "from_the_nearest_atom_with_the_most_spin_Å": 4.01, "neighbours": "4 Ge at 2.44 to 2.45 Å", "spin_on_each_atom": {"HSE06": 0.005, "DD-PBE0": 0.014, "r²SCAN": 0.013, "PBEsol": 0.019, "PBEsol on the mesh": 0.006}, "spin_in_its_sphere_in_HSE06": {"s": 0.004, "d": -0.001}, "isotropic_a_MHz": {"HSE06": -14.6, "DD-PBE0": -17.2, "r²SCAN": -16.2, "PBEsol": -19.8, "PBEsol on the mesh": -8.39}, "axial_b_MHz": {"HSE06": -0.96, "DD-PBE0": -0.97, "r²SCAN": -1.09, "PBEsol": -0.95, "PBEsol on the mesh": -0.37}, "principal_values_in_HSE06_MHz": [-16.5, -14.2, -13.1], "axis_of_b_in_HSE06": "0.87 0.34 -0.34"}, {"nucleus": "⁷³Ge", "count": 3, "place_Å": "-1.42 -4.25 4.25", "from_the_nearest_atom_with_the_most_spin_Å": 6.17, "neighbours": "4 Ge at 2.44 to 2.45 Å", "spin_on_each_atom": {"HSE06": 0.009, "DD-PBE0": 0.012, "r²SCAN": 0.011, "PBEsol": 0.014, "PBEsol on the mesh": 0.005}, "spin_in_its_sphere_in_HSE06": {"s": 0.003, "p": 0.003}, "isotropic_a_MHz": {"HSE06": -9.5, "DD-PBE0": -12.7, "r²SCAN": -11.9, "PBEsol": -14.7, "PBEsol on the mesh": -8.03}, "axial_b_MHz": {"HSE06": -0.44, "DD-PBE0": -0.52, "r²SCAN": -0.56, "PBEsol": -0.55, "PBEsol on the mesh": -0.19}, "principal_values_in_HSE06_MHz": [-10.4, -9.2, -8.93], "axis_of_b_in_HSE06": "0.80 0.42 -0.42"}, {"nucleus": "⁷³Ge", "count": 3, "place_Å": "-0.04 -2.82 2.82", "from_the_nearest_atom_with_the_most_spin_Å": 3.99, "neighbours": "4 Ge at 2.44 to 2.46 Å", "spin_on_each_atom": {"HSE06": -0.002, "DD-PBE0": 0.005, "r²SCAN": 0.002, "PBEsol": 0.01, "PBEsol on the mesh": 0.004}, "spin_in_its_sphere_in_HSE06": {"s": 0.002, "p": -0.006}, "isotropic_a_MHz": {"HSE06": -8.75, "DD-PBE0": -8.63, "r²SCAN": -8.08, "PBEsol": -7.42, "PBEsol on the mesh": -8.09}, "axial_b_MHz": {"HSE06": 0.3, "DD-PBE0": -0.06, "r²SCAN": 0.07, "PBEsol": -0.24, "PBEsol on the mesh": -0.28}, "principal_values_in_HSE06_MHz": [-9.12, -8.97, -8.16], "axis_of_b_in_HSE06": "0.75 -0.47 0.47"}, {"nucleus": "⁷³Ge", "count": 3, "place_Å": "-1.41 4.25 -4.25", "from_the_nearest_atom_with_the_most_spin_Å": 6.18, "neighbours": "4 Ge at 2.45 Å", "spin_on_each_atom": {"HSE06": -0.008, "DD-PBE0": 0.003, "r²SCAN": 0.0, "PBEsol": 0.011, "PBEsol on the mesh": 0.004}, "spin_in_its_sphere_in_HSE06": {"s": 0.002, "p": -0.008}, "isotropic_a_MHz": {"HSE06": -6.83, "DD-PBE0": -9.52, "r²SCAN": -8.64, "PBEsol": -11.4, "PBEsol on the mesh": -7.75}, "axial_b_MHz": {"HSE06": 0.77, "DD-PBE0": 0.13, "r²SCAN": 0.3, "PBEsol": -0.36, "PBEsol on the mesh": -0.2}, "principal_values_in_HSE06_MHz": [-7.61, -7.58, -5.28], "axis_of_b_in_HSE06": "-0.57 0.58 -0.58"}, {"nucleus": "⁷³Ge", "count": 6, "place_Å": "0.00 2.81 2.81", "from_the_nearest_atom_with_the_most_spin_Å": 3.97, "neighbours": "4 Ge at 2.45 to 2.47 Å", "spin_on_each_atom": {"HSE06": -0.024, "DD-PBE0": -0.012, "r²SCAN": -0.014, "PBEsol": -0.006, "PBEsol on the mesh": 0.002}, "spin_in_its_sphere_in_HSE06": {"s": 0.001, "p": -0.015, "d": -0.001}, "isotropic_a_MHz": {"HSE06": -5.46, "DD-PBE0": -2.16, "r²SCAN": -1.72, "PBEsol": 0.08, "PBEsol on the mesh": -7.08}, "axial_b_MHz": {"HSE06": 1.53, "DD-PBE0": 0.69, "r²SCAN": 0.92, "PBEsol": 0.26, "PBEsol on the mesh": 0.23}, "principal_values_in_HSE06_MHz": [-7.35, -6.63, -2.41], "axis_of_b_in_HSE06": "-0.19 0.70 0.69"}], "agreement_between_methods": {"about": "Each is against HSE06. The overlap is 1 − Σ|s − s′|/Σ(|s| + |s′|) over all atoms, and is 1 where their spins are the same. The counts and the mean are over the shells above that have a principal value of 5 MHz or more in HSE06, and the mean is of the changes' sizes, in the principal value whose axis lies nearest to that of HSE06's largest.", "DD-PBE0": {"overlap_of_the_atoms'_spins": 0.74, "shells_with_the_same_sign_of_a": "8 of 8", "same_strongest_shell": true, "mean_change_in_the_largest_principal_value_percent": 33}, "r²SCAN": {"overlap_of_the_atoms'_spins": 0.84, "shells_with_the_same_sign_of_a": "8 of 8", "same_strongest_shell": true, "mean_change_in_the_largest_principal_value_percent": 30}, "PBEsol": {"overlap_of_the_atoms'_spins": 0.5, "shells_with_the_same_sign_of_a": "7 of 8", "same_strongest_shell": true, "mean_change_in_the_largest_principal_value_percent": 51}}, "host_crystal": {"space_group": "Fd-3m", "primitive_cell_Å": ["0.0000 2.8289 -2.8289", "-2.8285 -2.8288 0.0000", "0.0000 2.8289 2.8289"], "supercell_matrix": [[3, 6, 3], [3, 0, 3], [3, 0, -3]], "nearest_image_Å": 17}, "run_times": ["a rough start in PBEsol or PBEsol+U, an HSE06 relaxation, and the couplings in HSE06 and then in the three other methods, and in PBEsol on a mesh, in VASP (216 atoms): 52,027 s on 32 vCPUs (AMD EPYC)."]}